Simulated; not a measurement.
{"formula": "MgHg2Cd2Te5", "space_group": "I-4m2", "property": "relaxed structure and formation energy", "method": {"name": "r²SCAN+rVV10", "program": "dft", "known_error": "On compounds with a large volume per atom in our tests, it missed measured formation enthalpies by 0.06 eV per atom and volumes by 1.7% on average. Its competing phases and elements may have used one too. Put on one zero, their energies agreed within 0.13 meV per atom in nine of ten, but about one magnetic run in fifty ended in another state."}, "notes": ["A learned potential took the relaxation's first steps, and DFT finished it. No distortion of lower symmetry was looked for, except any that an order of spins or orbitals brings, so the crystal may be unstable against one.", "The values with spin–orbit coupling rest on a further run, with no atom moved. All the others leave it out.", "The hull is built from a list of measured and predicted phases of these elements, in the same method. Most of those were relaxed by a learned potential and then loosely by DFT, which in a few left the potential's cell as it was.", "A label such as Te1 counts that element's sites, in the structure's order.", "Our list of phases has no other structure of this formula, so none was compared.", "Its two gaps alone don't show whether spin–orbit coupling has inverted the bands.", "Without spin–orbit coupling, a narrow gap in r²SCAN+rVV10 of a compound of Sb, Te, Hg or Tl can be too wide as well as too narrow.", "With spin–orbit coupling a gap in r²SCAN+rVV10 is usually too narrow, unless the bands are inverted, so it needn't be nearer the real one than the gap without."], "caution": "Some of these results are doubtful; see the notes after them.", "values": {"formation_energy_eV_per_atom": -0.473, "energy_above_hull_meV_per_atom": 4, "cohesive_energy_eV_per_atom": 2.32, "band_gap_eV": 0.66, "gap_is_direct": true, "least_direct_gap_eV": 0.66, "density_g_per_cm3": 6.22, "volume_Å3_per_atom": 34.4, "magnetic_order": "none", "formation_energy_with_spin_orbit_eV_per_atom": -0.475, "band_gap_with_spin_orbit_eV": 0.43, "least_direct_gap_with_spin_orbit_eV": 0.43, "dimensions_of_bonding": 3, "is_polar": false, "nearest_neighbours_Å": {"Mg–Te": 2.79, "Cd–Te": 2.82, "Hg–Te": 2.82}, "neighbours": {"Mg": "4 Te at 2.79 Å [MgTe₄ tetrahedron]", "Hg": "4 Te (2 at 2.82 and 2 at 2.83 Å) [HgTe₄ tetrahedron]", "Cd": "4 Te (2 at 2.82 and 2 at 2.83 Å) [CdTe₄ tetrahedron]", "Te1": "4 Hg at 2.82 Å", "Te2": "2 Mg at 2.79 Å and 2 Cd at 2.83 Å", "Te3": "2 Cd at 2.82 Å and 2 Hg at 2.83 Å"}, "lowest_mixture_of_other_formulas": [{"formula": "CdTe", "space_group": "F-43m", "share_of_atoms": 0.4, "formation_energy_eV_per_atom": -0.517, "structure_is_from": "the Materials Project"}, {"formula": "HgTe", "space_group": "F-43m", "share_of_atoms": 0.4, "formation_energy_eV_per_atom": -0.161, "structure_is_from": "the Materials Project"}, {"formula": "MgTe", "space_group": "P6_3mc", "share_of_atoms": 0.2, "formation_energy_eV_per_atom": -1.029, "structure_is_from": "the Materials Project"}], "energy_above_that_mixture_meV_per_atom": 4}, "structure": {"cell": {"a": 4.606, "c": 32.434}, "sites": [["Mg", "2a", 0, 0, 0], ["Hg", "4e", 0, 0, 0.1997], ["Cd", "4e", 0, 0, 0.401], ["Te", "2c", 0, 0.5, 0.25], ["Te", "4f", 0, 0.5, 0.0484], ["Te", "4f", 0, 0.5, 0.6491]], "relaxed_in": "r²SCAN+rVV10", "before_relaxation": {"source": "a calculated one, made by putting other elements into a structure from the Materials Project or the Crystallography Open Database and relaxing it with the learned potential PET-OMat", "space_group": "I-4m2", "cell": {"a": 4.687, "c": 32.907}, "sites": [["Mg", "2a", 0, 0, 0], ["Hg", "4e", 0, 0, 0.1992], ["Cd", "4e", 0, 0, 0.4019], ["Te", "2c", 0, 0.5, 0.25], ["Te", "4f", 0, 0.5, 0.0478], ["Te", "4f", 0, 0.5, 0.6484]]}}, "notes_on_the_results": {"notes": ["With a gap as narrow as this crystal's, r²SCAN+rVV10 can put the wrong valley lowest, as it does in Ge.", "Through its 4 Te, Mg shares corners with 4 Mg (Mg–Te–Mg 111°) and 8 Cd. Through its 4 Te, Hg shares corners with 8 Hg (Hg–Te–Hg 109 to 110°) and 4 Cd. Through its 4 Te, Cd shares corners with 4 Mg, 4 Hg and 4 Cd (Cd–Te–Cd 109 to 110°).", "The formation energy is relative to hcp Mg, solid Hg, hcp Cd and trigonal Te.", "No moments survive from a start with parallel spins.", "The band gap is direct, at Γ."]}, "run_times": {"relaxation_and_ground_state": ["r²SCAN+rVV10 single point, 3 runs (10 atoms): from 10 s (49 k-points) to 25 s (128 k-points) on 4 vCPUs, summing to 59 s.", "r²SCAN+rVV10 single point (10 atoms, 200 k-points): 9 s on 16 vCPUs (AMD EPYC).", "r²SCAN+rVV10 relaxation (10 atoms, 49 k-points, 5 steps): 29 s on 4 vCPUs (AMD EPYC 9R14).", "r²SCAN+rVV10 single point with band energies, 2 runs (10 atoms, 81 k-points): 45 s (bands at 3 k-points) and 51 s (bands at 53 k-points) on 4 vCPUs.", "r²SCAN+rVV10+SOC single point with band energies (10 atoms, 49 k-points, bands at 7 k-points): 93 s on 4 vCPUs (Intel Xeon Platinum 8488C).", "r²SCAN+rVV10+SOC single point with band energies (10 atoms, 49 k-points, with a search for the band edges over many further k-points): 4 s on one H100 GPU.", "Together these used 21 vCPU-minutes and 4 s of an H100."]}}